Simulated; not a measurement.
{"formula": "W2MnRh9", "space_group": "P4/mmm", "property": "orbital make-up of the electronic states", "method": {"name": "r²SCAN, with Löwdin's projections of the states", "program": "our DFT code", "known_error": "In our tests on 61 crystals, our DFT code and VASP agreed within 0.05 eV on a centre and 1 point on a share nine times in ten, but another choice of orbitals often changes a share by 10 to 60% of itself, and typically moves a centre by 0.1 eV, or by 0.3 for an early metal's d and 0.7 for a metal's p."}, "notes": ["Our DFT code projects the states on free atoms' orbitals, made orthogonal by Löwdin's method, and our own script averages over energy, so counts and shares are approximate.", "A shell's centre is the mean energy of the middle 80% of its filled states, over all its element's atoms, and its marks are the means around their 10% and 90% points. Its count includes its share of the bonds, so a formally empty shell has one too.", "Energies are from the Fermi level, and states are counted down to −12 eV, or −17 for W 5d. A shell may have gaps between its marks, so its centre is a mean and needn't be a level. Weight in a distant band can pull a mark far out, and the centre too.", "Densities of states are of both spins, and are converged to about 5%, except beside narrow peaks and in dips. Those at the Fermi level are averaged over about 0.1 eV, so beside a steep edge they take in its tail.", "The rest of the states lies in shells that aren't named, such as most elements' outer s, or in no orbital, as between the atoms. Most metals' empty p shells aren't projected on, so their neighbours' counts and shares take in part of that weight.", "These states are calculated without spin–orbit coupling, which would split W 5d.", "The remaining notes are on the crystal's structure and ground state.", "r²SCAN can give a metal moments that are too large, or that the real one lacks, and can choose the wrong order."], "caution": "The crystal's structure or ground state is in some doubt; see the notes after the results.", "structure": {"cell": {"a": 3.831, "c": 11.461}, "sites": [["W", "2g", 0, 0, 0.3273], ["Mn", "1a", 0, 0, 0], ["Rh", "1c", 0.5, 0.5, 0], ["Rh", "2e", 0, 0.5, 0.5], ["Rh", "2h", 0.5, 0.5, 0.3354], ["Rh", "4i", 0, 0.5, 0.1713]], "relaxed_in": "r²SCAN", "starting_structure": "a calculated one from the Alexandria database"}, "values": {"filled_shells": {"W 5d": {"electrons_per_atom": 4.7, "centre_eV": -3.65, "lower_mark_eV": -5.9, "upper_mark_eV": -1.0}, "Mn 3d": {"electrons_per_atom": 5.5, "centre_eV": -2.87, "lower_mark_eV": -4.8, "upper_mark_eV": -1.0}, "Rh 4d": {"electrons_per_atom": 8.2, "centre_eV": -3.14, "lower_mark_eV": -5.5, "upper_mark_eV": -0.9}}, "states_at_the_fermi_level_per_eV_per_atom": 0.55, "mean_states_per_eV_per_atom_in_ranges_from_the_fermi_level": {"−1.5 to 0 eV": 1.06, "−0.3 to 0 eV": 0.65, "0 to 0.3 eV": 0.59, "0 to 1.5 eV": 0.82}, "shares_at_the_fermi_level_percent": {"Rh 4d": 76, "W 5d": 9, "Mn 3d": 4, "the rest": 11}, "states_at_the_fermi_level_per_eV_per_atom_of_its_element": {"W 5d": 0.29, "Mn 3d": 0.29, "Rh 4d": 0.56}}, "ground_state": {"method": "r²SCAN", "program": "our DFT code", "energy_above_hull_meV_per_atom": 2, "magnetic_order": "ferromagnetic", "kind_of_order_is_decided_in_this_method": false}, "notes_on_the_results": {"notes": ["Within 1.5 eV of the Fermi level the density of states, per eV and atom and averaged over about 0.1 eV, is highest (1.52) at −1.40 eV. Within 1.5 eV of the Fermi level it is lowest (0.55) at the Fermi level.", "The remaining notes are on the crystal's structure and ground state.", "The magnetic order is undecided, since the lowest states are too close to rank with confidence."]}, "run_times": {"this_property": ["Our DFT code, r²SCAN single point with density of states, 2 runs (12 atoms, 1,734-point k-mesh for the density of states, spin-polarised): 43 s (243 k-points) and 69 s (980 k-points) on 16 vCPUs (AMD EPYC)."]}}